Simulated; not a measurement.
{"series": "recombinative desorption, as the cover of the other sites changes (reaction: H* + H* → H₂(g); crystal: Si; face: (001)-2×1; a guest atom: with one P atom as the first atom's partner in its dimer; at neighbouring atoms of two dimers in one row (Si–H and Si–H))", "what_changes": "the cover of the other sites", "about": "These values are gathered from the members' own records, and the series may have further members that aren't given here. A pair of members is compared in the methods that have both. The methods disagree on it if two put it in opposite orders, each by more than any stated margin, and it's otherwise too close to tell if one is within that margin. Signs are counted likewise. A percentage is null where the mean size is within the margin. Agreement between methods doesn't show that they're right.", "quantities": [{"quantity": "the barrier from the lowest earlier minimum on the surface to the saddle, in eV", "methods_and_checks": ["Plane-wave PAW DFT on slabs in the DFT code, with no zero-point terms. A learned potential proposed the structures, r²SCAN+rVV10 converged them, and any other method is a single point on those. This sort of step missed our check against measurements. Against 6 measured barriers to the desorption of H₂ from Si, Ge and diamond, and of HCl and HBr from Ge, with zero-point terms added and the lowest of our mechanisms for each, r²SCAN+rVV10 was off by 0.33 eV on average (15% of their mean size), and too high in 4. On the same structures the error was 0.34 eV (15%) in HSE06-D3(BJ), 0.43 eV (19%) in rev-vdW-DF2, 0.49 eV (21%) in RPBE. Of 8 differences over 0.3 eV between those cases, r²SCAN+rVV10 had the right sign in 8, and was off by 0.63 eV (39%) on average. Most of the references rest on desorption peaks with an assumed prefactor, and are uncertain by about 15%. The largest misses, on diamond, are each for one mechanism. RPBE has no dispersion term, so can put a state that dispersion binds, as it does a large adsorbed molecule, far too high. The methods' agreement is therefore also counted without it."], "members": [{"member": "H", "r²SCAN+rVV10": 2.34, "HSE06-D3(BJ)": 2.32, "rev-vdW-DF2": 2.09, "RPBE": 2.13}, {"member": "none", "note": "Its own record lists a doubt. In one of its states a bare dimer is flat, and the methods disagree on what that costs.", "r²SCAN+rVV10": 2.26, "HSE06-D3(BJ)": 2.23, "rev-vdW-DF2": 1.99, "RPBE": 2.04}], "agreement": {"margin": 0.03, "all methods but RPBE": {"on_each_member's_sign": {"agree": 2, "disagree": 0}, "on_each_pair's_order": {"agree": 1, "disagree": 0}}, "all methods": {"on_each_member's_sign": {"agree": 2, "disagree": 0}, "on_each_pair's_order": {"agree": 1, "disagree": 0}}, "HSE06-D3(BJ) against r²SCAN+rVV10": {"on_each_member's_sign": {"agree": 2, "disagree": 0}, "on_each_pair's_order": {"agree": 1, "disagree": 0}, "mean_difference": -0.025, "mean_absolute_difference_as_percent_of_the_mean_size": 1.1, "mean_absolute_difference_in_changes_between_members_as_percent_of_their_mean_size": 12.5}, "rev-vdW-DF2 against r²SCAN+rVV10": {"on_each_member's_sign": {"agree": 2, "disagree": 0}, "on_each_pair's_order": {"agree": 1, "disagree": 0}, "mean_difference": -0.26, "mean_absolute_difference_as_percent_of_the_mean_size": 11.3, "mean_absolute_difference_in_changes_between_members_as_percent_of_their_mean_size": 25.0}, "RPBE against r²SCAN+rVV10": {"on_each_member's_sign": {"agree": 2, "disagree": 0}, "on_each_pair's_order": {"agree": 1, "disagree": 0}, "mean_difference": -0.215, "mean_absolute_difference_as_percent_of_the_mean_size": 9.3, "mean_absolute_difference_in_changes_between_members_as_percent_of_their_mean_size": 12.5}}}, {"quantity": "the largest rise on the whole way from the reactants to the products, any desorption included, in eV", "methods_and_checks": ["Plane-wave PAW DFT on slabs in the DFT code, with no zero-point terms. A learned potential proposed the structures, r²SCAN+rVV10 converged them, and any other method is a single point on those. This sort of step missed our check against measurements. Against 6 measured barriers to the desorption of H₂ from Si, Ge and diamond, and of HCl and HBr from Ge, with zero-point terms added and the lowest of our mechanisms for each, r²SCAN+rVV10 was off by 0.33 eV on average (15% of their mean size), and too high in 4. On the same structures the error was 0.34 eV (15%) in HSE06-D3(BJ), 0.43 eV (19%) in rev-vdW-DF2, 0.49 eV (21%) in RPBE. Of 8 differences over 0.3 eV between those cases, r²SCAN+rVV10 had the right sign in 8, and was off by 0.63 eV (39%) on average. Most of the references rest on desorption peaks with an assumed prefactor, and are uncertain by about 15%. The largest misses, on diamond, are each for one mechanism. RPBE has no dispersion term, so can put a state that dispersion binds, as it does a large adsorbed molecule, far too high. The methods' agreement is therefore also counted without it."], "members": [{"member": "H", "r²SCAN+rVV10": 2.34, "HSE06-D3(BJ)": 2.35, "rev-vdW-DF2": 2.25, "RPBE": 2.13}, {"member": "none", "note": "Its own record lists a doubt. In one of its states a bare dimer is flat, and the methods disagree on what that costs.", "r²SCAN+rVV10": 2.26, "HSE06-D3(BJ)": 2.23, "rev-vdW-DF2": 1.99, "RPBE": 2.04}], "agreement": {"margin": 0.03, "all methods but RPBE": {"on_each_member's_sign": {"agree": 2, "disagree": 0}, "on_each_pair's_order": {"agree": 1, "disagree": 0}}, "all methods": {"on_each_member's_sign": {"agree": 2, "disagree": 0}, "on_each_pair's_order": {"agree": 1, "disagree": 0}}, "HSE06-D3(BJ) against r²SCAN+rVV10": {"on_each_member's_sign": {"agree": 2, "disagree": 0}, "on_each_pair's_order": {"agree": 1, "disagree": 0}, "mean_difference": -0.01, "mean_absolute_difference_as_percent_of_the_mean_size": 0.9, "mean_absolute_difference_in_changes_between_members_as_percent_of_their_mean_size": 50.0}, "rev-vdW-DF2 against r²SCAN+rVV10": {"on_each_member's_sign": {"agree": 2, "disagree": 0}, "on_each_pair's_order": {"agree": 1, "disagree": 0}, "mean_difference": -0.18, "mean_absolute_difference_as_percent_of_the_mean_size": 7.8, "mean_absolute_difference_in_changes_between_members_as_percent_of_their_mean_size": 225.0}, "RPBE against r²SCAN+rVV10": {"on_each_member's_sign": {"agree": 2, "disagree": 0}, "on_each_pair's_order": {"agree": 1, "disagree": 0}, "mean_difference": -0.215, "mean_absolute_difference_as_percent_of_the_mean_size": 9.3, "mean_absolute_difference_in_changes_between_members_as_percent_of_their_mean_size": 12.5}}}, {"quantity": "the reaction energy, in eV", "methods_and_checks": ["Plane-wave PAW DFT on slabs in the DFT code, with no zero-point terms. A learned potential proposed the structures, r²SCAN+rVV10 converged them, and any other method is a single point on those. This sort of step missed our check against measurements. Against 6 measured barriers to the desorption of H₂ from Si, Ge and diamond, and of HCl and HBr from Ge, with zero-point terms added and the lowest of our mechanisms for each, r²SCAN+rVV10 was off by 0.33 eV on average (15% of their mean size), and too high in 4. On the same structures the error was 0.34 eV (15%) in HSE06-D3(BJ), 0.43 eV (19%) in rev-vdW-DF2, 0.49 eV (21%) in RPBE. Of 8 differences over 0.3 eV between those cases, r²SCAN+rVV10 had the right sign in 8, and was off by 0.63 eV (39%) on average. Most of the references rest on desorption peaks with an assumed prefactor, and are uncertain by about 15%. The largest misses, on diamond, are each for one mechanism. RPBE has no dispersion term, so can put a state that dispersion binds, as it does a large adsorbed molecule, far too high. The methods' agreement is therefore also counted without it."], "members": [{"member": "H", "r²SCAN+rVV10": 2.33, "HSE06-D3(BJ)": 2.35, "rev-vdW-DF2": 2.25, "RPBE": 2.1}, {"member": "none", "note": "Its own record lists a doubt. In one of its states a bare dimer is flat, and the methods disagree on what that costs.", "r²SCAN+rVV10": 2.12, "HSE06-D3(BJ)": 2.09, "rev-vdW-DF2": 1.85, "RPBE": 1.73}], "agreement": {"margin": 0.03, "all methods but RPBE": {"on_each_member's_sign": {"agree": 2, "disagree": 0}, "on_each_pair's_order": {"agree": 1, "disagree": 0}}, "all methods": {"on_each_member's_sign": {"agree": 2, "disagree": 0}, "on_each_pair's_order": {"agree": 1, "disagree": 0}}, "HSE06-D3(BJ) against r²SCAN+rVV10": {"on_each_member's_sign": {"agree": 2, "disagree": 0}, "on_each_pair's_order": {"agree": 1, "disagree": 0}, "mean_difference": -0.005, "mean_absolute_difference_as_percent_of_the_mean_size": 1.1, "mean_absolute_difference_in_changes_between_members_as_percent_of_their_mean_size": 23.8}, "rev-vdW-DF2 against r²SCAN+rVV10": {"on_each_member's_sign": {"agree": 2, "disagree": 0}, "on_each_pair's_order": {"agree": 1, "disagree": 0}, "mean_difference": -0.175, "mean_absolute_difference_as_percent_of_the_mean_size": 7.9, "mean_absolute_difference_in_changes_between_members_as_percent_of_their_mean_size": 90.5}, "RPBE against r²SCAN+rVV10": {"on_each_member's_sign": {"agree": 2, "disagree": 0}, "on_each_pair's_order": {"agree": 1, "disagree": 0}, "mean_difference": -0.31, "mean_absolute_difference_as_percent_of_the_mean_size": 13.9, "mean_absolute_difference_in_changes_between_members_as_percent_of_their_mean_size": 76.2}}}]}